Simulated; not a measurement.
{"formula": "YBi(PO4)2", "space_group": "I-4m2", "property": "point defect", "of": {"defect": "Bi vacancy"}, "method": {"name": "r²SCAN supercell at one k-point, searched from several starting structures in PBEsol, corrected for its size, and set against HSE06's band edges", "program": "VASP 6.6.1, with our DFT code for the band edges and the permittivity, and pydefect 0.10.1 for the correction"}, "notes": ["Charges from +1 to −3 were calculated, in a supercell of 72 atoms whose images lie 9.9 Å apart. There, at one mean-value k-point, away from Γ, VASP relaxed 26 defect structures with PBEsol, and then, with r²SCAN, the best at each charge that the defect held. A relaxation stops, often at its first step in the second functional, once it is predicted to gain under 4 meV more in the first or 8 meV in the second, and that gain is counted. One that runs out of steps may have up to 50 meV left. The size correction (after Kumagai and Oba) uses a static permittivity of 13.4 to 16.6 by axis.", "The band edges are HSE06's, by our DFT code, 6.2 eV apart. Aligned by the mean electrostatic potential, HSE06's valence-band top lies 0.58 eV below r²SCAN's, and its conduction-band bottom 0.23 eV above r²SCAN's, whose gap is 5.43 eV with the supercell's settings. These values leave out spin–orbit coupling, which narrows the ground state's gap by 1.26 eV. Unless it is said below, a deep level stays put while those edges move, so its depth changes by that edge's shift.", "The remaining notes are on the crystal's structure and ground state.", "With spin–orbit coupling a gap in r²SCAN is usually too narrow, so it needn't be nearer the real one than the gap without."], "caution": "Some of these results are doubtful; see the notes after them.", "structure": {"cell": {"a": 7.015, "c": 6.11}, "sites": [["Y", "2a", 0, 0, 0], ["Bi", "2c", 0, 0.5, 0.25], ["P", "2b", 0, 0, 0.5], ["P", "2d", 0, 0.5, 0.75], ["O", "8i", 0.1696, 0, 0.6606], ["O", "8i", 0.3247, 0, 0.0966]], "relaxed_in": "r²SCAN", "starting_structure": "a calculated one, made by putting other elements into a structure from the Materials Project or the Crystallography Open Database and relaxing it with the learned potential PET-OMat"}, "values": {"stable_charges": null, "transition_levels": null, "formation_energy_with_fermi_level_at_valence_band_top_eV": null, "formation_energy_with_fermi_level_in_mid_gap_eV": null}, "ground_state": {"method": "r²SCAN", "program": "our DFT code", "energy_above_hull_meV_per_atom": 22, "magnetic_order": "none"}, "notes_on_the_results": {"notes": ["The defect's levels aren't settled, since at a charge of +1 the whole cell rearranged. Started from the same rearrangement, the perfect supercell gains nothing that matters in PBEsol, so the rearrangement is the defect's own, and reaches too far for this cell.", "The study goes on without counting those runs of the defect, so none of the numbers below is settled. As the Fermi level rises through the gap, the defect's charge goes from 0 to −1, then −2, then −3. (0/−1) isn't settled: at a charge of 0, a further hole may well be held like the one before it, but this method can't show by how much. (−1/−2) isn't settled: at a charge of −1, a further hole may well be held like the one before it, but this method can't show by how much. (−2/−3) lies 1.80 eV above the valence-band top and 4.44 eV below the conduction-band bottom: its hole traps itself on a single O (one with 1 P and 1 Y neighbours). That comes from the closed shell's own orbital, counted from the band edge, which avoids the self-interaction that spreads such a carrier. This level moves with that edge, so HSE06's shift is no part of its depth. It isn't known whether the defect can turn positive.", "At a charge of −3, its 8 nearest O (at first 2.38 to 2.45 Å away) move about 0.05 Å outwards. At a charge of −2 the defect has the trapped hole. 67% of its orbital is on one O, with 17% on another O nearby. The first O's bond to P, of 1.50 Å, lengthens by 0.06 Å, and its bond to Y, of 2.19 Å, lengthens by 0.25 Å.", "Formation energy, not settled: −0.30 eV with the Fermi level in mid-gap (6.98 eV or less at the valence-band top and −9.66 eV at the conduction-band bottom), under the conditions of growth that favour the defect most, with a chemical potential, counted from the element at 0 K, of −2.95 eV for Bi, in equilibrium with O₂ gas at 1000 K and 1 bar, solid BiPO₄ from the Materials Project and solid Bi₂P₄O₁₃ from the Materials Project. Under the conditions that favour it least, it costs 2.95 eV more. Where the energy is below zero, the defect would form until it had moved the Fermi level. These energies put the crystal 22 meV per atom above its competing phases of other formulas, which is within the functional's error, so it is taken as level with them, which narrows the chemical potentials' range or fixes them.", "At a charge of −2 the defect can capture an electron from the conduction-band bottom, which frees 4.44 eV. Its luminescence isn't settled, since its levels aren't, so these numbers are only for information. The atoms then move, by 3.1 amu^½ Å in mass-weighted distance, and give 1.36 eV to phonons, so the emission peaks at 3.09 eV. Of that relaxation, 0.44 eV is the correction for the cell's size, mostly for the ions' polarisation beyond it. The motion and its forces are only those within the cell. By the forces that set off that motion, the phonons' mean energy is 77 meV, and so the Huang–Rhys factor is 18. That makes the band 0.76 eV wide at half its height in the cold, and 0.80 eV at 300 K. The two states' parabolas cross 1.8 eV up, which is the classical barrier to capture without light. Any error in HSE06's gap passes into these energies.", "At a charge of +1 and −1 at least one starting structure didn't settle, or rearranged the whole cell, and is left out. At a charge of −1 or above, the vacancy's holes can bond the anions around it in many ways. So further starting structures brought those anions together, or moved one towards the empty site. The most promising new structures, if any, were also relaxed in r²SCAN, and count where it finds them clearly lower. A still lower one isn't ruled out.", "These further numbers aren't settled. A state at a charge of 0 isn't counted, since this method can't put a further, loosely held hole on the same footing as the trapped first one. Another state at a charge of +1 isn't counted, since the whole cell rearranged. If they are counted, then by r²SCAN's own states, at +1, 0, −1, −2 and −3, without the trapped one, the metastable (0/−1) lies 0.09 eV above the valence-band top, (+1/−1) lies 0.52 eV above the valence-band top, (−1/−3) lies 0.88 eV above the valence-band top and the metastable (−1/−2) lies 1.30 eV above the valence-band top. A carrier in a wide orbital is counted from its band edge there, and moves with it from r²SCAN to HSE06. The energy of so spread a hole depends on the cell. At its one k-point, the perfect crystal's highest filled level lies 0.12 eV below the valence-band top.", "The remaining notes are on the crystal's structure and ground state.", "Without spin–orbit coupling, a wide gap in r²SCAN of an oxide of Bi is typically within about 10% of the measured edge of absorption."], "on_the_method": {"known_error": "This sort of defect wasn't checked systematically, but donors' levels deeper than 0.1 eV were 0.4 eV from measured ones on average, and anion vacancies' 0.6 eV; formation energies were 0.5 eV off for Schottky and Frenkel pairs, nearly all in halides, and a like calculation of neutral oxygen vacancies was 0.8 eV off."}}, "run_times": {"this_property": ["Our DFT code, r²SCAN single point (12 atoms, 4×4×4 k-mesh): 8 s on 4 vCPUs (AMD EPYC).", "Our DFT code, HSE06 single point with band energies (12 atoms, 32 k-points, bands at 2 k-points): 12 s on 16 vCPUs (AMD EPYC).", "Our DFT code, r²SCAN single point with band energies (12 atoms, 5×5×5 k-mesh, bands at 4 k-points): 9 s on 4 vCPUs (Intel Xeon).", "Our DFT code, r²SCAN DFPT Γ-point phonons, permittivity and Born charges with their ground state (12 atoms, 4×4×4 k-mesh, further k-points of its own for the field's response): 21 s on 16 vCPUs (AMD EPYC).", "pydefect, finite-size charge corrections, 35 runs: 2 to 3 s each on 4 vCPUs, summing to 84 s.", "Its runs, timed or not, include those on the perfect crystal, and any on an element, but not those behind its hull of competing phases."]}}